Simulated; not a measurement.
{"formula": "Gd4Zr3O12", "space_group": "P-1", "property": "surface energy and band edges", "of": {"face": "(0 1 -2)", "termination": "2 O, with O at 0.09 Å beneath it as cut"}, "method": {"name": "r²SCAN on a slab", "program": "dft", "known_error": "Magnets with a gap are untested, and on ten faces of other crystals ionisation energies were on average 0.8 eV too low in r²SCAN and 0.4 eV off in HSE06, and up to 1.7 and 1.1 too low."}, "notes": ["The slab was started in the crystal's magnetic order, and no other was tried at the face.", "The band edges are the crystal's own, and leave out the face's states in the gap.", "The moments are sizes, for each element's outermost atoms, however deep those lie. Each is within a sphere whose radius is about 0.4 of its atom's shortest bond, so a change in that bond at the face changes the value by that alone.", "The cut breaks 7.2 Gd–O (2.26 to 2.33 Å) and 4.8 Zr–O (2.09 to 2.19 Å) bonds per nm², for the two new faces together.", "The slab's atoms weren't shaken in DFT, so any distortion that orders the orbitals at the face may have been missed. In our tests with a U on six faces whose ions have a choice of orbitals, shaking lowered two surface energies, by 12 and 23%.", "The slab is bare and stoichiometric. A learned potential (PET-OMat, with Tb for Gd) chose its cut and starting positions, from which r²SCAN relaxed it, with its middle held. A reconstruction may have been missed.", "The remaining notes are on the crystal's structure and ground state.", "The gap in r²SCAN is typically 20 to 30% too narrow, by our tests.", "r²SCAN can choose the wrong magnetic order, or give one to a crystal that really has none."], "caution": "The crystal's structure or ground state is in some doubt; see the notes after the results.", "values": {"surface_energy_J_per_m2": 0.92, "ionisation_energy_eV": 6.41, "electron_affinity_eV": 1.95, "gap_at_face_eV": 4.06, "filled_surface_states_above_valence_top_eV": 0.4, "tensile_surface_stress_averaged_over_directions_N_per_m": 1.7, "outer_atoms_move_out_from_slab_middle_A": {"O": -0.11}, "moment_within_spheres_of_topmost_atoms_μB": {"Gd": 6.85}, "their_moment_within_spheres_in_the_crystal_μB": {"Gd": 6.84}}, "structure": {"cell": {"a": 6.37, "b": 6.435, "c": 6.637, "alpha": 99.89, "beta": 98.14, "gamma": 99.84}, "sites": [["Gd", "2i", 0.3005, 0.1345, 0.6091], ["Gd", "2i", 0.3849, 0.6997, 0.8665], ["Zr", "1a", 0, 0, 0], ["Zr", "2i", 0.1525, 0.601, 0.3321], ["O", "2i", 0.0153, 0.6805, 0.8766], ["O", "2i", 0.0785, 0.9069, 0.2991], ["O", "2i", 0.1688, 0.4316, 0.5743], ["O", "2i", 0.312, 0.0637, 0.9406], ["O", "2i", 0.4077, 0.8094, 0.5629], ["O", "2i", 0.4126, 0.5841, 0.1814]], "relaxed_in": "r²SCAN", "starting_structure": "a guess, made by putting other elements into another crystal's structure, and relaxing or resizing it with learned potentials", "slab": {"atoms": 228, "thickness_A": 18.8, "surface_cell": {"a": 6.37, "b": 26.12, "gamma": 90.2}}}, "ground_state": {"method": "r²SCAN", "program": "dft", "energy_above_hull_meV_per_atom": 0, "magnetic_order": "antiferromagnetic", "kind_of_order_is_decided_in_this_method": false}, "notes_on_the_results": {"notes": ["A calculation of the band edges in HSE06 failed.", "The remaining notes are on the crystal's structure and ground state.", "Learned potentials relaxed some other structures of this formula and put them higher, and DFT didn't calculate them, so one may still be lower.", "The magnetic order is undecided, since the lowest states are too close to rank with confidence."]}, "run_times": {"this_property": ["The learned potential PET-OMat, first guess at the structure, which DFT may not use (38 atoms): 9 s on 4 vCPUs (Intel Xeon).", "The learned potential PET-OMat, screening and relaxations of candidate slabs, 6 runs: from 8 s (at most 96 atoms) to 7.3 min (at most 200 atoms, 12 faces) on 16 vCPUs, summing to 20 min.", "r²SCAN relaxation in a fixed cell, 5 runs (spin-polarised, cell with vacuum): from 2.5 min (152 atoms, 2 k-points, 6 steps) to 7.8 min (228 atoms, 3 k-points, 5 steps) on 16 vCPUs (AMD EPYC), summing to 27 min.", "r²SCAN relaxation in a fixed cell (228 atoms, 4 k-points, spin-polarised, cell with vacuum, 6 steps): 7.2 min on 32 vCPUs (AMD EPYC).", "r²SCAN single point, 12 runs (spin-polarised): from 27 s (38 atoms, 32 k-points) to 8.2 min (228 atoms, 6 k-points, cell with vacuum) on 16 vCPUs (AMD EPYC), summing to 40 min.", "r²SCAN single point with band energies, 5 runs (spin-polarised): from 13 s (38 atoms, 12 k-points, bands at 1 k-point) to 22 min (228 atoms, 6 k-points, bands at 14 k-points, cell with vacuum) on 16 vCPUs (AMD EPYC), summing to 56 min.", "HSE06 single point with band energies (38 atoms, 12 k-points, bands at 6 k-points, spin-polarised): 74 s on 32 vCPUs (AMD EPYC).", "HSE06 single point, out of memory, 2 runs (152 atoms, 2 k-points, spin-polarised, cell with vacuum): 22 to 29 s each on 16 vCPUs (AMD EPYC).", "HSE06 single point (152 atoms, 1 k-point, spin-polarised, cell with vacuum): 3.0 h on 32 vCPUs (Intel Xeon).", "Together these used 140 vCPU-hours.", "These runs were for 3 cuts of its faces together."]}}